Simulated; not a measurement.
{"formula": "Sr4Sb6O19", "space_group": "I23", "property": "band gap under pressure", "method": {"name": "r²SCAN, from cells of slightly less and more volume with the shape and atoms relaxed, at 0 K", "program": "dft", "known_error": "In our tests of r²SCAN on nine mostly stiff crystals without moments, the gap's dE/d ln V was on average 1.0 eV from the measured one and its dE/dP 7 meV per GPa, though a soft crystal's error per GPa can be many times that."}, "notes": ["The slopes leave out spin–orbit coupling, which can change them.", "The remaining notes are on the crystal's structure and ground state.", "The gap in r²SCAN is typically 20 to 30% too narrow, by our tests."], "caution": "Some of these results are doubtful; see the notes after them.", "values": {"gap_slope_with_pressure_meV_per_GPa": null, "gap_slope_with_log_volume_eV": null, "least_direct_gap_slope_with_log_volume_eV": null, "hydrostatic_bulk_modulus_GPa": 93.5}, "structure": {"cell": {"a": 9.382}, "sites": [["Sr", "8c", 0.147, 0.147, 0.147], ["Sb", "12e", 0.162, 0.5, 0], ["O", "2a", 0, 0, 0], ["O", "12d", 0.3599, 0, 0], ["O", "24f", 0.0108, 0.2885, 0.6657]], "relaxed_in": "r²SCAN", "starting_structure": "a calculated one from the Alexandria database"}, "ground_state": {"method": "r²SCAN", "program": "dft", "energy_above_hull_meV_per_atom": 32, "band_gap_eV": 2.46, "band_gap_with_spin_orbit_eV": 2.46, "magnetic_order": "none"}, "notes_on_the_results": {"notes": ["With 2% less and more volume (steps of 0.02 in ln V), and the shape and atoms relaxed, the pressure changes by +1.88 and −1.86 GPa, which is a bulk modulus of 93.5 GPa.", "The r²SCAN gap changes by +46 meV when squeezed and by −68 meV when stretched. Those make no single slope. The squeezed side alone gives a dE/d ln V of −2.32 eV and the stretched side −3.40, and neither counts as a result.", "The least direct gap changes by +49 meV when squeezed and by −69 meV when stretched. Those make no single slope. The squeezed side alone gives a dE/d ln V of −2.44 eV and the stretched side −3.46, and neither counts as a result."]}, "run_times": {"this_property": ["r²SCAN relaxation in a fixed cell, 3 runs (29 atoms, 5×5×5 k-mesh): from 14 s (2 steps) to 24 s (5 steps) on 16 vCPUs (AMD EPYC), summing to 62 s.", "r²SCAN single point with band energies, 3 runs (29 atoms, 3×3×3 k-mesh, bands at 9 k-points): 22 to 23 s each on 4 vCPUs (AMD EPYC), summing to 68 s.", "Together these used 21 vCPU-minutes."]}}